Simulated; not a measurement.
{"formula": "Bi2O2Te", "space_group": "I4/mmm", "property": "lattice thermal conductivity", "of": {"temperature_K": 600}, "method": {"name": "the phonons' Boltzmann equation with three-phonon, four-phonon and isotope scattering, and wave-like tunnelling between branches, on forces from r²SCAN", "program": "The DFT code, phono3py 4.13 and FourPhonon 1.3, with our own scripts for the force constants", "known_error": "In our tests near 300 K, some in PBEsol, crystals that were too anharmonic for this method or had imaginary modes came out at 0.3 to 4 times the measured value."}, "notes": ["The crystal is taken as perfectly ordered, and any mixing of its elements on one kind of site, as in a solid solution, would usually lower the conductivity, and greatly if their masses differ widely.", "Wavevectors q are in the reciprocal axes of the conventional cell.", "The vibrations are calculated without spin–orbit coupling, which can shift them with such heavy atoms.", "The remaining notes are on the crystal's structure and ground state.", "Without spin–orbit coupling, the gap in r²SCAN of a compound of Pb, Bi or Po can be far wider than the real one, as it is in PbTe and Bi₂Te₃.", "With spin–orbit coupling a gap in r²SCAN is usually too narrow, so it needn't be nearer the real one than the gap without."], "caution": "Some of these results are doubtful; see the notes after them.", "structure": {"cell": {"a": 3.989, "c": 12.79}, "sites": [["Bi", "4e", 0, 0, 0.3458], ["O", "4d", 0, 0.5, 0.25], ["Te", "2a", 0, 0, 0]], "relaxed_in": "r²SCAN", "starting_structure": "a calculated one from the Materials Project"}, "values": {"conductivity_W_per_m_K": null}, "ground_state": {"method": "r²SCAN", "program": "dft", "energy_above_hull_meV_per_atom": 0, "magnetic_order": "none"}, "notes_on_the_results": {"notes": ["The conductivity isn't settled, since at 600 K the calculated widths of its phonons are on average 30.4% of their frequencies, counting none as over 100%, and we trust this perturbation theory only up to 8%. Without four-phonon scattering, whose calculated rates are unsure once they are so high, the mean width would be 19.2%. The fitted force constants give no imaginary phonon.", "The solution itself came to 0.57 W/(m K), as a mean over directions. That and the figures below may be far off, and count as no values. In our tests, crystals that were too anharmonic mostly came out at 0.4 to 0.9 times their measured conductivities, but CuI at 4 times. The force constants were fitted to the forces in 102 randomly displaced supercells, without the long-range forces of Born charges, for which the crystal's gap in r²SCAN is too narrow.", "By direction, the solution came to 0.69 W/(m K) in the plane of a and b, and 0.34 along c.", "The heat capacity is 1.99 MJ/(m³ K). In displacements as large as classical thermal motion's, the cubic forces are 25% of the harmonic ones. The strongest bonds set that figure, which says little of a loosely held atom. Over all the modes, most of which carry little heat, the phonons' widths are on average 30.4% of their frequencies, and would be 19.2% without four-phonon scattering. Four-phonon collisions make 40% of the scattering of those that carry the heat.", "Half of the heat is carried by phonons below 73 cm⁻¹, and nine tenths below 322, in a spectrum that reaches 466 and whose widest gap runs from 153 to 211. Half is carried by free paths of over 0.43 nm, in modes that hold 18% of the heat capacity. Half is carried by phonons that are faster than 1.7 km/s, and half by those that live longer than 0.30 ps. These medians follow whichever modes still carry the heat, so more scattering can raise them.", "By frequency, in steps of 50 cm⁻¹ from zero, the shares of the heat are 29, 34, 9, 0, 5, 8, 7 and 5%, with 3% above 400. By branch, counted from the lowest at each wavevector, the first 6 carry 12, 12, 11, 7, 7 and 8%, and the other 9 together 44%.", "These are the 8 modes with the largest shares of the heat on this mesh of 2,890 wavevectors, each with its number of equivalent wavevectors, its frequency, speed and lifetime, and their joint share: branch 3 at q = (1/17, 0, 0), ×4, 19 cm⁻¹, 3.8 km/s, 4.4 ps, 2.2%; branch 2 at q = (1/17, 0, 0), ×4, 11 cm⁻¹, 2.2 km/s, 6.7 ps, 1.1%; branch 1 at q = (1/17, 0, 1/5), ×8, 13 cm⁻¹, 1.9 km/s, 4.3 ps, 0.9%; branch 1 at q = (1/17, 1/17, 1/5), ×8, 15 cm⁻¹, 2.0 km/s, 3.4 ps, 0.8%; branch 2 at q = (1/17, 0, 1/5), ×8, 14 cm⁻¹, 1.9 km/s, 3.4 ps, 0.7%; branch 3 at q = (0, 0, 1/5), ×2, 16 cm⁻¹, 3.1 km/s, 3.8 ps, 0.7%; branch 3 at q = (1/17, 0, 1/5), ×8, 22 cm⁻¹, 3.0 km/s, 1.2 ps, 0.7%; branch 1 at q = (2/17, 1/17, 1/5), ×16, 18 cm⁻¹, 1.8 km/s, 1.5 ps, 0.5%. The modes nearest Γ also stand for the longer waves that the mesh misses, so their shares, and those of the lowest frequencies, depend on the mesh. The four-phonon rates are sampled at random, so the lifetime and share of a mode that is scattered mostly that way can be far off.", "It would be 53% higher without four-phonon scattering, the same with one isotope of each element, and 2% lower by relaxation times, which treat every collision as resisting the flow. Tunnelling between modes gives 47% of it, or 0.27 W/(m K), which is left out of the shares of the heat above. Tunnelling isn't calculated again for any figure in grains, with one isotope or without four-phonon scattering. In grains of 100 nm, whose walls scatter every phonon, it is 0.57 W/(m K), or 100% as much.", "At 600 K its phonons are strongly damped. Heat then also shifts their frequencies, which is left out, and can change the value by a third or more.", "A separate calculation of its harmonic spectrum, by frozen waves, found no imaginary mode at its own wavevectors."]}, "run_times": {"this_property": ["Drawing of randomly displaced supercells: 1 s on 4 vCPUs (AMD EPYC).", "r²SCAN single point, 34 runs: from 19 s (20 atoms, 32 k-points) to 38 s (20 atoms, 36 k-points) on 4 vCPUs, summing to 14 min.", "r²SCAN single point, 72 runs: from 8 s (20 atoms, 48 k-points) to 46 s (30 atoms, 36 k-points) on 16 vCPUs, summing to 22 min.", "phono3py and FourPhonon, phonon Boltzmann transport with three-phonon scattering and randomly sampled four-phonon processes, after a fit of force constants to given forces (5 atoms, 2,890 three-phonon q-points): 2.4 min on 16 vCPUs (Intel Xeon).", "Together these used 7.4 vCPU-hours."]}}